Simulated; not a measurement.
{"formula": "YBO2Se", "space_group": "Cmc2_1", "property": "point defect", "of": {"defect": "N on O's site", "site": ["O", "4a", 0, 0.0315, 0.0808]}, "method": {"name": "HSE06 supercell at one k-point, with the atoms held where r²SCAN left them after a search in PBEsol, and corrected for its size", "program": "VASP 6.6.1, with our DFT code for the band gap and the permittivities, and pydefect 0.10.1 for the correction"}, "notes": ["Charges from +1 to −1 were calculated, in a supercell of 50 atoms whose images lie 9.7 Å apart. There, at one mean-value k-point, away from Γ, VASP relaxed nine defect structures with PBEsol, and then, with r²SCAN, the best at each charge that the defect held. A relaxation stops, often at its first step in the second functional, once it is predicted to gain under 4 meV more in the first or 8 meV in the second, and that gain is counted. One that runs out of steps may have up to 50 meV left. The size correction (after Kumagai and Oba) uses a static permittivity of 6.2 to 11.4 by axis. Of two sites it is on the one that is lowest at a charge of −1, by 1.04 eV in PBEsol. Its other charges were started only there, and on another site its levels may differ.", "Only the nearest neighbours are listed, so longer bonds may be left out.", "The remaining notes are on the crystal's structure and ground state.", "The gap in r²SCAN is typically 20 to 30% too narrow, by our tests."], "caution": "Some of these results are doubtful; see the notes after them.", "structure": {"cell": {"a": 5.635, "b": 16.49, "c": 4.18}, "sites": [["Y", "4a", 0, 0.1805, 0], ["B", "4a", 0, 0.0403, 0.4118], ["O", "4a", 0, 0.0315, 0.0808], ["O", "4a", 0, 0.116, 0.5155], ["Se", "4a", 0, 0.31, 0.5076]], "relaxed_in": "r²SCAN", "starting_structure": "a calculated one from the Open Quantum Materials Database"}, "values": {"host_band_gap_eV": 3.28, "stable_charges": [0, -1], "transition_levels": [{"charges": "0/-1", "above_valence_band_eV": 0.12, "below_conduction_band_eV": 3.16, "kind": "shallow acceptor"}]}, "ground_state": {"method": "r²SCAN", "program": "our DFT code", "energy_above_hull_meV_per_atom": 0, "magnetic_order": "none"}, "notes_on_the_results": {"notes": ["VASP then ran HSE06 on two of the defect's structures and on the perfect cell, with the atoms held. Those are the states that were stable in r²SCAN or might become so, and the hybrid hasn't tested any other charge. The valence-band top is the perfect cell's highest level, moved by r²SCAN's step from its k-point to the true top, and the gap of 3.3 eV is HSE06's by our DFT code.", "As the Fermi level rises through the gap, the defect's charge goes from 0 to −1. (0/−1) is shallow: no deeper state of its hole was found, and a hydrogen-like model with a calculated band mass of 0.75 free-electron masses binds it by roughly 0.12 eV. No positive state was found to be stable in the gap.", "Counting from the valence-band top, the study from r²SCAN's energies, in the same gap, has (0/−1) shallow, about 0.12 eV from the valence-band top by a hydrogen-like model.", "At a charge of −1, it has 2 B at 1.39 Å, where O had 2 B at 1.39 Å.", "In HSE06 some of the charge is in a band at a charge of 0, so that state is left out.", "These further numbers aren't settled. A state at a charge of 0 isn't counted, since some of the charge is in a band. If it is counted, then by HSE06's own states, at 0 and −1, (0/−1) lies 0.19 eV above the valence-band top. The energy of so spread a hole depends on the cell. At its one k-point, the perfect crystal's highest filled level lies 0.21 eV below the valence-band top, and the hole gains up to 0.13 eV by exchange with itself.", "A shallow level's depth isn't the hybrid's own, since the model takes its mass and permittivity from the study in r²SCAN. HSE06 often makes so wide a gap too narrow, by a few tenths of an eV or, in the widest, by over 2 eV, so levels may lie further from one edge or both than is given, and one just inside the true gap may be missed."], "on_the_method": {"known_error": "Only two deep acceptors' levels were checked, which were 0.06 and 0.13 eV deeper than measured."}}, "run_times": {"this_property": ["Our DFT code, r²SCAN single point (10 atoms, 48 k-points): 8 s on 4 vCPUs (AMD EPYC).", "Our DFT code, HSE06 single point with band energies (10 atoms, 48 k-points, bands at 2 k-points): 8.1 min on 16 vCPUs (AMD EPYC).", "Our DFT code, r²SCAN single point with band energies (10 atoms, 105 k-points, bands at 4 k-points): 11 s on 4 vCPUs (AMD EPYC).", "Our DFT code, r²SCAN DFPT Γ-point phonons, permittivity and Born charges with their ground state (10 atoms, 48 k-points, further k-points of its own for the field's response): 30 s on 16 vCPUs (AMD EPYC).", "pydefect, finite-size charge corrections, 10 runs: 2 to 3 s each on 4 vCPUs, summing to 22 s.", "Its runs, timed or not, include those on the perfect crystal, and the semilocal search for the defect's structures."]}}